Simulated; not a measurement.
{"formula": "KMnSb", "space_group": "P4/nmm", "property": "phonon spectrum", "method": {"name": "harmonic phonons by finite displacements in r²SCAN+rVV10", "program": "The DFT code for the forces and phonopy 4.13 for the interpolation, with our own scripts for the force constants and sums", "known_error": "In our tests of r²SCAN on magnetic insulators, mostly with a U, the highest optical frequency at Γ, without any longitudinal shift, was typically 1% from the measured one and at worst 35% (17 crystals), and the entropy, which lacks the spins' part, up to 22% too low (4)."}, "notes": ["The force constants are from frozen waves at 8 distinct wavevectors, on a superlattice that is at least 13 Å across.", "The LO–TO splitting is from Born charges and ε∞ found by perturbation theory with PBEsol+U, on the crystal as relaxed in PBEsol+U, with a U of 3.9 eV on Mn, so the longitudinal modes and the highest frequency are less sure than the rest.", "The optical frequencies at Γ are without the shift of the longitudinal modes.", "The sums over the modes are given whether or not the crystal survives to each temperature, and leave out anharmonicity, thermal expansion and the spins' part.", "An instability between the calculated wavevectors could be missed, as could a weak one to a uniform strain.", "The Debye temperature is that of a Debye spectrum with the same mean frequency, and can lie far from the usual one, which rests on the sound waves.", "The dispersion's lines are in the reciprocal axes of the conventional cell, and run from Γ up to the wave that doubles the primitive cell. A point with * is interpolated, which is least sure for the lowest branches, and can make a real mode imaginary. At ζ = 0 the longitudinal modes have their shift for that direction.", "The values leave out spin–orbit coupling.", "The remaining notes are on the crystal's structure and ground state.", "Without a U, the gap in r²SCAN+rVV10 of a compound with moments on an open d shell can be several times too narrow.", "With spin–orbit coupling a gap in r²SCAN+rVV10 is usually too narrow, so it needn't be nearer the real one than the gap without.", "r²SCAN+rVV10 can choose the wrong magnetic order, or give one to a crystal that really has none."], "structure": {"origin_choice": 2, "cell": {"a": 4.626, "c": 8.114}, "sites": [["K", "2c", 0.25, 0.25, 0.3492], ["Mn", "2a", 0.75, 0.25, 0], ["Sb", "2c", 0.25, 0.25, 0.8073]], "relaxed_in": "r²SCAN+rVV10", "starting_structure": "a measured one from the Crystallography Open Database"}, "values": {"has_imaginary_modes": false, "highest_frequency_cm-1": 203, "optical_frequencies_at_gamma_cm-1": [72, 72, 114, 117, 117, 117, 119, 119, 128, 152, 173, 173, 173, 173, 201], "highest_longitudinal_frequency_at_gamma_cm-1": 203, "frequencies_at_zone_boundary_cm-1": {"Z": [23, 23, 48, 69, 69, 97, 110, 110, 127, 127, 127, 142, 152, 173, 173, 173, 173, 203], "R": [58, 58, 69, 69, 100, 100, 113, 113, 117, 117, 142, 142, 161, 161, 171, 171, 189, 189], "X": [66, 66, 69, 69, 103, 103, 113, 113, 115, 115, 135, 135, 162, 162, 171, 171, 189, 189], "A": [70, 70, 84, 84, 94, 94, 118, 118, 127, 127, 138, 138, 146, 146, 175, 175, 187, 187], "M": [78, 78, 80, 80, 110, 110, 110, 110, 110, 110, 146, 146, 147, 147, 173, 173, 189, 189]}, "dispersion_cm-1": {"(ζ, 0, 0)": {"ζ = 0": [0, 0, 0, 72, 72, 114, 117, 117, 119, 119, 121, 128, 152, 173, 173, 173, 196, 201], "ζ = 1/8*": [16, 22, 34, 73, 79, 108, 108, 117, 119, 125, 126, 130, 152, 172, 173, 173, 194, 199], "ζ = 1/4*": [35, 42, 62, 75, 92, 101, 104, 115, 117, 120, 134, 136, 154, 170, 172, 172, 190, 195], "ζ = 3/8*": [53, 58, 71, 74, 98, 106, 110, 112, 113, 114, 136, 137, 158, 166, 171, 172, 188, 191], "ζ = 1/2": [66, 66, 69, 69, 103, 103, 113, 113, 115, 115, 135, 135, 162, 162, 171, 171, 189, 189]}, "(ζ, ζ, 0)": {"ζ = 0": [0, 0, 0, 72, 72, 114, 117, 117, 119, 119, 121, 128, 152, 173, 173, 173, 196, 201], "ζ = 1/8*": [23, 32, 45, 79, 80, 104, 105, 116, 122, 124, 126, 133, 152, 171, 172, 174, 193, 197], "ζ = 1/4": [49, 57, 68, 88, 93, 101, 112, 114, 115, 125, 129, 137, 151, 165, 171, 174, 189, 191], "ζ = 3/8*": [70, 73, 75, 82, 105, 106, 107, 111, 116, 125, 137, 138, 148, 156, 172, 174, 188, 189], "ζ = 1/2": [78, 78, 80, 80, 110, 110, 110, 110, 110, 110, 146, 146, 147, 147, 173, 173, 189, 189]}, "(0, 0, ζ)": {"ζ = 0": [0, 0, 0, 72, 72, 117, 117, 117, 119, 119, 128, 138, 152, 173, 173, 173, 173, 203], "ζ = 1/8*": [9, 9, 16, 72, 72, 114, 115, 115, 122, 122, 128, 139, 152, 173, 173, 173, 173, 203], "ζ = 1/4*": [16, 16, 31, 71, 71, 108, 112, 112, 125, 125, 127, 140, 152, 173, 173, 173, 173, 203], "ζ = 3/8*": [21, 21, 43, 69, 69, 101, 110, 110, 127, 127, 127, 142, 152, 173, 173, 173, 173, 203], "ζ = 1/2": [23, 23, 48, 69, 69, 97, 110, 110, 127, 127, 127, 142, 152, 173, 173, 173, 173, 203]}}, "density_of_states": {"bin_width_cm-1": 20, "percent_of_modes": [0, 2, 6, 12, 6, 23, 16, 8, 15, 11, 0]}, "mean_frequency_cm-1": 124, "mean_frequency_by_element_cm-1": {"K": 117, "Mn": 148, "Sb": 106}, "debye_temperature_of_the_mean_frequency_K": 237, "widest_gap_cm-1": 0, "zero_point_energy_meV_per_atom": 23.0, "vibrational_free_energy_meV_per_atom": {"50 K": 22, "100 K": 17, "200 K": -8, "298 K": -45, "600 K": -200, "1000 K": -466}, "vibrational_entropy_J_per_K_mol_atoms": {"50 K": 5.4, "100 K": 15.8, "200 K": 30.7, "298 K": 40.2, "600 K": 57.3, "1000 K": 70.0}, "isochoric_heat_capacity_J_per_K_mol_atoms": {"50 K": 10.4, "100 K": 19.0, "200 K": 23.2, "298 K": 24.1, "600 K": 24.7, "1000 K": 24.9}, "isochoric_specific_heat_at_298_K_J_per_g_K": 0.336, "mean_on_site_force_constant_N_per_m": {"K": 33, "Mn": 77, "Sb": 96}, "rms_displacement_along_one_axis_at_298_K_Å": {"K": 0.135, "Mn": 0.113, "Sb": 0.107}, "rms_displacement_along_one_axis_at_0_K_Å": {"K": 0.063, "Mn": 0.05, "Sb": 0.041}, "rms_displacement_by_axis_at_298_K_Å": {"K": {"c": 0.14, "perpendicular to c": 0.133}, "Mn": {"c": 0.117, "perpendicular to c": 0.111}, "Sb": {"c": 0.116, "perpendicular to c": 0.102}}}, "ground_state": {"method": "r²SCAN+rVV10", "program": "dft", "energy_above_hull_meV_per_atom": 0, "magnetic_order": "antiferromagnetic"}, "notes_on_the_results": {"notes": ["The zone's boundary is listed only where a wave doubles the cell. The softest mode there has 60% of its kinetic energy on Sb, 28% on Mn and 13% on K, and moves the atoms mostly perpendicular to c.", "The spectrum has no gap wider than 6 cm⁻¹.", "The forces are those of its calculated antiferromagnetic order at 0 K."]}, "run_times": {"this_property": ["r²SCAN+rVV10 single point (6 atoms, 128 k-points, spin-polarised): 21 s on 4 vCPUs (AMD EPYC).", "r²SCAN+rVV10 single point, 25 runs (spin-polarised): from 10 s (6 atoms, 128 k-points) to 57 s (24 atoms, 32 k-points) on 16 vCPUs (AMD EPYC), summing to 11 min.", "PBEsol+U single point, 2 runs (6 atoms, spin-polarised): 6 s (75 k-points) and 10 s (192 k-points) on 4 vCPUs (AMD EPYC).", "PBEsol+U relaxation (6 atoms, 75 k-points, spin-polarised, 5 steps): 11 s on 4 vCPUs (AMD EPYC).", "PBEsol+U single point with band energies, 2 runs (6 atoms, 192 k-points, spin-polarised): 10 s (bands at 12 k-points) and 14 s (bands at 59 k-points) on 4 vCPUs (AMD EPYC).", "PBEsol+U DFPT permittivity and Born charges with their ground state (6 atoms, 128 k-points, further k-points of its own for the field's response, spin-polarised): 31 s on 16 vCPUs (AMD EPYC).", "phonopy, phonon spectrum and thermal properties from given force constants (6 atoms): 2 s on 4 vCPUs (AMD EPYC).", "phonopy, phonon density of states from given force constants (6 atoms): 2 s on 4 vCPUs (AMD EPYC).", "phonopy, phonon dispersion from given force constants (6 atoms): 2 s on 4 vCPUs (AMD EPYC).", "Together these used 3.1 vCPU-hours."]}}